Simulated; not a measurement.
{"formula": "Bi2CdS4", "space_group": "C2/m", "property": "an insulator's optical gap, which is its quasiparticle gap less the exciton's binding", "method": {"name": "G₀W₀ with the Wannier–Mott model, starting from the crystal as relaxed in r²SCAN+rVV10", "program": "dft", "as_run": ["Optical gap by G₀W₀, with the Wannier–Mott model in place of the Bethe–Salpeter equation, in the DFT code, from r²SCAN's states on its structure from r²SCAN+rVV10. Spin–orbit coupling, phonons and the ions' screening are left out."], "by_quantity": ["optical gap: G₀W₀ and the Wannier–Mott model, for the lowest exciton, which may be dark or indirect; estimated for the indirect exciton, with the direct one at 2.15 eV, and with the binding by the Wannier–Mott model"], "in_general": "The lowest singlet exciton's binding energy is taken off G₀W₀'s gap from r²SCAN, which copper can make 1 eV too low. Spin–orbit coupling, phonons and the ions' screening are left out. The result missed 45 measured optical gaps above 3 eV by 0.4 eV on average, against HSE06's 0.8. It was 0.3 eV too high in d⁰ and f⁰ oxides under 5 eV, probably partly because our basis is incomplete, and averaged 0.3 too low above 5 eV. The DFT code calculates the quasiparticle levels and solves the equation. Our own scripts extrapolate both in k-points and basis, subtract the binding from the gap, and use the Wannier–Mott formula for an exciton that is too wide.", "caveats": ["No parameter was fitted to measurement, but r²SCAN is G₀W₀'s usual start here because it came nearest to measured gaps in tests, which may have included this crystal."]}, "notes": ["Optical gap by G₀W₀, with the Wannier–Mott model in place of the Bethe–Salpeter equation, in the DFT code, from r²SCAN's states on its structure from r²SCAN+rVV10. Spin–orbit coupling, phonons and the ions' screening are left out."], "values": {"optical_gap_by_G₀W₀_and_the_Wannier–Mott_model_in_eV": "1.99 (estimated for the indirect exciton, with the direct one at 2.15 eV, and with the binding by the Wannier–Mott model)", "energy_of_the_lowest_direct_exciton_by_G₀W₀_and_the_Wannier–Mott_model_in_eV": 2.15, "excess_of_the_least_direct_gap_over_the_band_gap_by_G₀W₀_before_the_exciton_in_eV": 0.16, "binding_energy_of_the_exciton_that_the_optical_gap_counts_in_eV": "0.03 (by the Wannier–Mott model)", "band_gap_by_G₀W₀_before_the_exciton_in_eV": 2.02, "is_found_to_have_a_dark_or_weak_lowest_exciton_with_no_bright_line_within_0.4_eV_(counted_as_no_if_its_brightness_isn't_calculated)": false}, "structure": {"cell": {"a": 13.032, "b": 3.976, "c": 14.695, "beta": 116.31}, "sites": [["Bi", "4i", 0.2157, 0, 0.3683], ["Bi", "4i", 0.3485, 0, 0.1414], ["Cd", "2a", 0, 0, 0], ["Cd", "2c", 0, 0, 0.5], ["S", "4i", 0.0054, 0, 0.1762], ["S", "4i", 0.1761, 0, 0.6828], ["S", "4i", 0.3348, 0, 0.9573], ["S", "4i", 0.3933, 0, 0.5565]], "relaxed_in": "r²SCAN+rVV10", "starting_structure": "a calculated one from the Open Quantum Materials Database"}, "notes_on_the_results": {"notes": ["Band gap by G₀W₀: 2.02 eV, indirect, from a point near k = (0.01, 0.19, 0.01) to a point near k = (0.67, 0, 0). The least direct gap is 2.18 eV, at a point near k = (0.72, 0, −0.06). Here k is in the reciprocal axes of the conventional cell.", "The bands' curvature at r²SCAN's least direct gap suggests an exciton with a radius of 22 Å, too wide for the equation's k-meshes, so the equation wasn't tried. The Wannier–Mott model stands in, with r²SCAN's masses and an electronic permittivity of 10.26 by perturbation theory. It gives a binding energy of 0.03 eV. The exciton's brightness isn't calculated.", "Optical gap: 1.99 eV, with a numerical error of about 0.07 eV. That is an estimate of the indirect exciton's energy. Only the direct exciton is calculated, which lies at 2.15 eV, and the indirect one is taken to be bound as strongly. Light makes an indirect exciton only with a phonon, so absorption begins weakly.", "Spin–orbit coupling narrows r²SCAN's gap by 0.46 eV, which isn't included."], "on_the_method": {"caveats": ["The bands' curvature at r²SCAN's least direct gap suggests an exciton with a radius of 22 Å, too wide for the equation's k-meshes, so the equation wasn't tried. The Wannier–Mott model stands in, with r²SCAN's masses and an electronic permittivity of 10.26 by perturbation theory. It gives a binding energy of 0.03 eV.", "Optical gap: 1.99 eV, with a numerical error of about 0.07 eV. That is an estimate of the indirect exciton's energy."], "uncertainty_of_the_calculation": {"optical gap": "0.07 eV"}}}, "run_times": {"this_calculation": ["G₀W₀@r²SCAN quasiparticle energies with their ground state, 3 runs (14 atoms): from 18 s (4 k-points, 849 bands, 100 eV screening cutoff) to 29 s (4 k-points, 924 bands, 105 eV screening cutoff) on 4 vCPUs (AMD EPYC), summing to 68 s.", "G₀W₀@r²SCAN quasiparticle energies with their ground state, 2 runs (14 atoms): 22 s (4 k-points, 1,733 bands, 165 eV screening cutoff) and 25 s (24 k-points, 849 bands, 100 eV screening cutoff) on 16 vCPUs (AMD EPYC).", "G₀W₀@r²SCAN quasiparticle energies with their ground state (14 atoms, 4 k-points, 3,339 bands, 260 eV screening cutoff): 2.5 min on 60 vCPUs (AMD EPYC).", "r²SCAN+rVV10 single point with band energies (14 atoms, 36 k-points, bands at 6 k-points): 6 s on 4 vCPUs (AMD EPYC).", "r²SCAN single point (14 atoms, 36 k-points): 8 s on 4 vCPUs (AMD EPYC).", "r²SCAN single point (14 atoms, 144 k-points): 6 s on 16 vCPUs (AMD EPYC).", "r²SCAN single point with band energies, 4 runs (14 atoms): from 6 s (36 k-points, bands at 49 k-points) to 10 s (144 k-points, bands at 1 k-point) on 16 vCPUs, summing to 32 s.", "r²SCAN single point with band energies, 2 runs (14 atoms, 36 k-points): 7 s (bands at 4 k-points) and 10 s (bands at 30 k-points) on 4 vCPUs (AMD EPYC).", "r²SCAN DFPT permittivity and Born charges with their ground state (14 atoms, 100 k-points, 576-point k-mesh for the field's response in a reduced basis): 18 min on 16 vCPUs (Intel Xeon).", "r²SCAN+SOC single point with band energies (14 atoms, 36 k-points, with a search for the band edges over many further k-points): 13 s on 16 vCPUs (AMD EPYC).", "Together these used 7.8 vCPU-hours."]}}